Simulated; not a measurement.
{"formula": "Ti2Ta2Nb5", "space_group": "P-1", "property": "orbital make-up of the electronic states", "method": {"name": "r²SCAN, with Löwdin's projections of the states", "program": "our DFT code", "known_error": "In our tests on 61 crystals, our DFT code and VASP agreed within 0.05 eV on a centre and 1 point on a share nine times in ten, but another choice of orbitals often changes a share by 10 to 60% of itself, and typically moves a centre by 0.1 eV, or by 0.3 for an early metal's d and 0.7 for a metal's p."}, "notes": ["Our DFT code projects the states on free atoms' orbitals, made orthogonal by Löwdin's method, and our own script averages over energy, so counts and shares are approximate.", "A shell's centre is the mean energy of the middle 80% of its filled states, over all its element's atoms, and its marks are the means around their 10% and 90% points. Its count includes its share of the bonds, so a formally empty shell has one too.", "Energies are from the Fermi level, and states are counted down to −17 eV. A shell may have gaps between its marks, so its centre is a mean and needn't be a level. Weight in a distant band can pull a mark far out, and the centre too.", "Densities of states are of both spins, and are converged to about 5%, except beside narrow peaks and in dips. Those at the Fermi level are averaged over about 0.1 eV, so beside a steep edge they take in its tail.", "The rest of the states lies in shells that aren't named, such as most elements' outer s, or in no orbital, as between the atoms. Most metals' empty p shells aren't projected on, so their neighbours' counts and shares take in part of that weight.", "These states are calculated without spin–orbit coupling, which would split Ta 5d."], "structure": {"cell": {"a": 2.846, "b": 7.198, "c": 8.042, "alpha": 79.37, "beta": 89.46, "gamma": 81.97}, "sites": [["Ti", "2i", 0.2986, 0.9997, 0.6678], ["Ta", "2i", 0.4261, 0.6726, 0.2238], ["Nb", "1a", 0, 0, 0], ["Nb", "2i", 0.0943, 0.6648, 0.5573], ["Nb", "2i", 0.1964, 0.3336, 0.1128]], "relaxed_in": "r²SCAN", "starting_structure": "a calculated one from the Alexandria database"}, "values": {"filled_shells": {"Ti 3d": {"electrons_per_atom": 2.8, "centre_eV": -1.18, "lower_mark_eV": -2.8, "upper_mark_eV": -0.2}, "Ta 5d": {"electrons_per_atom": 4.0, "centre_eV": -1.73, "lower_mark_eV": -3.3, "upper_mark_eV": -0.3}, "Nb 4d": {"electrons_per_atom": 4.4, "centre_eV": -1.65, "lower_mark_eV": -3.4, "upper_mark_eV": -0.3}}, "states_at_the_fermi_level_per_eV_per_atom": 1.44, "mean_states_per_eV_per_atom_in_ranges_from_the_fermi_level": {"−1.5 to 0 eV": 1.52, "−0.3 to 0 eV": 1.45, "0 to 0.3 eV": 1.32, "0 to 1.5 eV": 0.78}, "shares_at_the_fermi_level_percent": {"Nb 4d": 43, "Ti 3d": 26, "Ta 5d": 17, "the rest": 15}, "states_at_the_fermi_level_per_eV_per_atom_of_its_element": {"Ti 3d": 1.66, "Ta 5d": 1.08, "Nb 4d": 1.11}}, "ground_state": {"method": "r²SCAN", "program": "our DFT code", "energy_above_hull_meV_per_atom": 24, "magnetic_order": "none"}, "notes_on_the_results": {"notes": ["Within 1.5 eV of the Fermi level the density of states, per eV and atom and averaged over about 0.1 eV, is highest (1.72) at −1.35 eV. It stays above half of that from −1.68 to +0.68 eV, which reaches beyond those 1.5 eV. Within 1.5 eV of the Fermi level it is lowest (0.40) at +1.10 eV."]}, "run_times": {"this_property": ["Our DFT code, r²SCAN single point with density of states (9 atoms, 325 k-points, 2,070-point k-mesh for the density of states): 68 s on 16 vCPUs (AMD EPYC)."]}}